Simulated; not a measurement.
{"formula": "Fe2NiSi", "space_group": "F-43m", "property": "surface energy and work function", "of": {"face": "(1 0 0)", "terminations": ["FeNi, with FeSi at 1.41 Å beneath it as cut", "FeSi, with FeNi at 1.41 Å beneath it as cut"]}, "method": {"name": "r²SCAN on a slab", "program": "dft", "known_error": "In our r²SCAN tests on four faces of Fe and Ni, work functions were 0.25 to 1.0 eV too low, and Fe's mean surface energy matched measurement; other magnets' are untested."}, "notes": ["The slab was started in the crystal's magnetic order, and no other was tried at the face.", "The surface stress is rough: in our test on one face of a metal, it went from 0.8 to 1.9 N/m with the mesh and the thickness.", "The moments are sizes, for each element's outermost atoms, however deep those lie. Each is within a sphere whose radius is about 0.4 of its atom's shortest bond, so a change in that bond at the face changes the value by that alone.", "The cut breaks 25.3 Fe–Ni (2.44 to 2.81 Å), 25.3 Fe–Si (2.44 to 2.81 Å), 12.6 Fe–Fe (2.44 Å) and 12.6 Ni–Si (2.44 Å) bonds per nm², for the two new faces together.", "The slab's two sides differ, so its energy and stress are their means, and any pair of numbers is in the order of the terminations.", "The slab is bare and stoichiometric. A learned potential (PET-OMat) chose its cut and starting positions, from which r²SCAN relaxed it, with its middle held. A reconstruction may have been missed, and no other thickness was tried.", "The remaining notes are on the crystal's structure and ground state.", "r²SCAN puts the magnetic metals Cr, Fe and Co too low in energy beside many of their compounds, so one that has been made can seem unstable, most of all where that element is among its competing phases.", "r²SCAN can give a metal moments that are too large, or that the real one lacks, and can choose the wrong order."], "structure": {"cell": {"a": 5.624}, "sites": [["Fe", "4a", 0, 0, 0], ["Fe", "4c", 0.25, 0.25, 0.25], ["Ni", "4b", 0.5, 0.5, 0.5], ["Si", "4d", 0.75, 0.75, 0.75]], "relaxed_in": "r²SCAN", "starting_structure": "a calculated one from the Materials Cloud three-dimensional crystals database, as copied in the data set Massive Atomic Diversity", "slab": {"atoms": 16, "thickness_A": 11.2, "surface_cell": {"a": 3.98, "b": 3.98, "gamma": 90.0}}}, "values": {"mean_surface_energy_J_per_m2": 2.51, "work_function_eV": [4.04, 4.0], "mean_tensile_surface_stress_averaged_over_directions_N_per_m": 2.8, "outer_atoms_move_out_from_slab_middle_A": [{"Fe": 0.03, "Ni": -0.14}, {"Fe": 0.04, "Si": -0.08}], "moment_within_spheres_of_topmost_atoms_μB": [{"Fe": 2.9, "Ni": 0.63}, {"Fe": 3.17, "Ni": 0.5}], "their_moment_within_spheres_in_the_crystal_μB": [{"Fe": 2.09, "Ni": 0.58}, {"Fe": 2.9, "Ni": 0.58}]}, "ground_state": {"method": "r²SCAN", "program": "dft", "energy_above_hull_meV_per_atom": 13, "magnetic_order": "ferromagnetic"}, "notes_on_the_results": {"notes": ["Another cut of this face gives 2.61 J/m²."]}, "run_times": {"this_property": ["The learned potential PET-OMat, first guess at the structure, which DFT may not use (4 atoms): 7 s on 4 vCPUs (AMD EPYC).", "The learned potential PET-OMat, screening and relaxations of candidate slabs, 3 runs (at most 96 atoms): from 26 s (1 face) to 80 s (7 faces) on 16 vCPUs (AMD EPYC), summing to 2.4 min.", "r²SCAN relaxation in a fixed cell, 5 runs (spin-polarised, cell with vacuum): from 29 s (16 atoms, 100 k-points, 4 steps) to 2.6 min (32 atoms, 60 k-points, 5 steps) on 16 vCPUs (AMD EPYC), summing to 6.8 min.", "r²SCAN single point, 7 runs (spin-polarised): from 28 s (16 atoms, 196 k-points, cell with vacuum) to 3.1 min (32 atoms, 112 k-points, cell with vacuum) on 16 vCPUs (AMD EPYC), summing to 11 min.", "r²SCAN single point, 3 runs (4 atoms, spin-polarised): from 83 s (3,920 k-points) to 4.0 min (4,620 k-points) on 4 vCPUs (AMD EPYC), summing to 7.1 min.", "Together these used 5.8 vCPU-hours.", "These runs were for 5 cuts of its faces together."]}}